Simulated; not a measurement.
{"material": "amorphous In₄₁Sn₃₂Zn₂₇ oxide", "family": "amorphous oxide semiconductors", "design": {"base": "In", "second": "Zn", "second_percent": 27, "third": "Sn", "third_percent": 32, "fourth": null, "fourth_percent": 0}, "nominal_atomic_percent": {"In": 16.24, "O": 60.4, "Sn": 12.67, "Zn": 10.69}, "method": "One cell of this glass, which learned potentials quenched from the melt and DFT then relaxed. One cell's values scatter about the glass's. Springs kept the hot anions from pairing. So fast a quench leaves more disorder than a real glass has, and the composition may really crystallise or unmix. VASP then calculated the cells in r²SCAN+rVV10 at one k-point, without spin. A cell counts as relaxed if no force is over 0.15 eV/Å. A learned potential proposes how the ions follow a strain or a field, and directions in which it slides are pinned. That can leave one cell's modulus a fifth too high. The moduli are Voigt's averages, an upper bound. Neighbours are counted within 1.32 times the cation's usual distance to its three nearest anions, and their means are over the cations. The mean bond length averages each kind of bond's median. The formation energy is from the elements' crystals and molecules, whose runs had their own cutoff and k-meshes, with no correction. The electrons' responses are plain r²SCAN's. ε∞ is from our DFT code, by perturbation theory on a 3×3×3 mesh, with the cells as VASP had relaxed them. The ions' part of κ is VASP's, with Born charges from a finite field at one k-point. The spectrum is VASP's, of independent electrons on a 3×3×3 mesh, with the empty bands raised by HSE06's shift. Tauc's line is fitted where α is 30,000 to 200,000 per cm, and no gap is given where it ends well below the cells' lowest transitions. The index is at 633 nm, from our DFT code's ε∞, with that spectrum's dispersion.", "check_against_measurements": {"summary": "Against measurements on dense films and bulk glasses of oxides and oxynitrides, this method's mean error, and its root-mean-square error in a change, were: density 1% low and 5% (45 cases); Young's modulus 18% low and 21% (29 cases); index 1% high and 3% (34 cases); dielectric constant κ 3% low and 37% (76 cases); Tauc gap 13% low and 23% (31 cases, and 1 with no value). Over amorphous materials of all sorts, they were 1% high and 2% for 50 bond lengths, and 1% high and 13% for 53 coordination numbers. No formation energy or thermal conductivity was compared. Those cases had ε∞ from VASP's finite field at one k-point, so the index and κ with our DFT code's ε∞ haven't been compared with measurements.", "properties": {"density": {"bar": "met", "least_change_taken_as_resolved": "12%"}, "Young's modulus": {"bar": "missed, with an error in a change of 21% (23% among films), against a bar of 11% and 64% for predicting no change", "least_change_taken_as_resolved": "26%"}, "refractive index": {"bar": "missed, with an error in a change of 4.1% among films, against a bar of 3.5% and 19% for predicting no change", "least_change_taken_as_resolved": "7%"}, "dielectric constant κ": {"bar": "missed, with an error in a change of 37% (45% among films), against a bar of 15% and 90% for predicting no change", "least_change_taken_as_resolved": "57%"}, "mean bond length": {"bar": "missed, with an error in a change of 2.7% among films, against a bar of 2% and 22% for predicting no change", "least_change_taken_as_resolved": "4%"}, "mean coordination number": {"bar": "missed, with an error in a change of 13% (15% among films), against a bar of 10% and 69% for predicting no change", "least_change_taken_as_resolved": "17%"}}}, "atoms_in_the_cell": {"In": 16, "O": 61, "Sn": 13, "Zn": 11}, "density_g_per_cm3": 6.544, "youngs_modulus_gpa": 116.358, "mean_coordination": 5.375, "mean_bond_length_angstrom": 2.09, "formation_energy_ev_per_atom": -1.733, "static_dielectric_constant": 16.715, "refractive_index": 2.169, "bulk_modulus_gpa": 117.014, "shear_modulus_gpa": 43.604, "electronic_dielectric_constant": 4.406, "hse06_gap_between_levels_at_gamma_ev": 2.157, "failures": [], "structure_from_the_learned_potential": {"cubic_cell_side_angstrom": 10.917, "positions_angstrom": {"In": [[2.587, 2.883, 6.304], [3.39, 9.464, 7.005], [1.66, 10.68, 9.961], [8.431, 10.742, 9.288], [10.454, 5.332, 0.71], [6.673, 9.947, 6.8], [0.741, 10.748, 4.39], [10.207, 4.969, 8.352], [4.846, 6.408, 10.856], [8.515, 10.424, 4.244], [10.465, 7.355, 3.351], [2.133, 7.54, 0.907], [4.06, 0.327, 4.01], [8.278, 4.982, 5.583], [4.475, 3.24, 1.594], [7.59, 6.771, 8.803]], "O": [[2.076, 0.574, 2.95], [4.145, 4.593, 6.562], [4.168, 1.916, 5.345], [5.754, 6.35, 7.854], [6.037, 4.73, 1.109], [9.74, 3.828, 4.616], [0.16, 8.06, 8.137], [4.542, 9.299, 3.179], [5.152, 8.563, 6.001], [6.486, 10.728, 10.383], [1.404, 8.34, 2.66], [2.446, 2.676, 8.342], [5.693, 2.231, 0.118], [0.91, 1.514, 5.822], [1.341, 5.927, 10.629], [10.18, 9.708, 3.138], [3.612, 6.212, 1.693], [9.048, 9.43, 10.852], [10.85, 2.987, 2.298], [5.072, 1.356, 2.498], [6.667, 7.455, 10.564], [7.961, 1.808, 1.523], [3.511, 0.341, 10.665], [0.01, 7.194, 5.36], [2.694, 3.299, 2.84], [8.041, 8.604, 5.206], [1.309, 5.336, 7.975], [8.897, 6.285, 7.115], [4.102, 4.811, 9.638], [4.844, 4.481, 3.486], [5.621, 2.311, 8.292], [6.519, 7.391, 2.367], [6.747, 3.855, 6.509], [4.992, 10.423, 7.961], [6.407, 10.558, 4.734], [9.571, 7.278, 1.457], [1.845, 4.527, 5.091], [8.712, 4.303, 1.34], [8.522, 6.042, 3.762], [2.669, 3.02, 0.316], [0.846, 8.982, 10.887], [3.368, 7.734, 10.136], [7.191, 3.602, 3.78], [6.069, 6.486, 4.776], [2.033, 10.556, 7.985], [2.608, 9.969, 5.112], [10.507, 0.329, 9.015], [2.944, 7.4, 7.151], [0.828, 5.679, 2.606], [9.449, 6.28, 9.846], [8.156, 8.783, 8.034], [7.917, 0.565, 7.398], [9.36, 1.335, 4.23], [8.387, 2.106, 9.751], [7.092, 4.611, 9.351], [7.354, 9.876, 2.245], [0.462, 0.833, 0.53], [0.06, 3.754, 10.04], [10.278, 10.05, 5.932], [9.38, 3.43, 7.251], [3.19, 6.769, 4.642]], "Sn": [[2.118, 4.168, 9.616], [6.43, 0.541, 1.335], [2.93, 5.257, 3.349], [4.918, 0.865, 9.437], [4.591, 6.575, 6.202], [9.7, 8.198, 6.642], [7.404, 3.413, 0.039], [6.142, 8.516, 4.114], [1.574, 2.034, 1.7], [5.426, 4.306, 8.136], [7.839, 8.242, 1.064], [6.683, 5.447, 3.005], [8.908, 2.871, 2.962]], "Zn": [[7.704, 2.453, 7.756], [10.086, 2.334, 5.851], [1.548, 6.245, 6.137], [10.676, 9.939, 1.298], [0.352, 0.199, 7.27], [0.458, 4.188, 3.807], [5.512, 3.259, 5.029], [1.927, 7.16, 8.844], [10.288, 8.118, 9.882], [2.896, 8.5, 3.789], [10.337, 1.968, 10.027]]}}, "structure_relaxed_by_dft": {"cubic_cell_side_angstrom": 10.88, "positions_angstrom": {"In": [[2.583, 2.878, 6.29], [3.374, 9.419, 6.989], [1.636, 10.631, 9.941], [8.393, 10.715, 9.255], [10.427, 5.298, 0.716], [6.642, 9.917, 6.786], [0.738, 10.707, 4.364], [10.169, 4.952, 8.33], [4.833, 6.394, 10.81], [8.484, 10.404, 4.238], [10.43, 7.341, 3.336], [2.122, 7.522, 0.911], [4.052, 0.323, 4.006], [8.241, 4.988, 5.555], [4.459, 3.237, 1.59], [7.562, 6.75, 8.767]], "O": [[2.077, 0.562, 2.933], [4.118, 4.572, 6.543], [4.16, 1.904, 5.336], [5.732, 6.333, 7.827], [6.02, 4.725, 1.09], [9.695, 3.828, 4.592], [0.156, 8.004, 8.115], [4.538, 9.273, 3.152], [5.131, 8.538, 5.975], [6.44, 10.688, 10.344], [1.396, 8.325, 2.662], [2.508, 2.629, 8.336], [5.66, 2.233, 0.112], [0.921, 1.517, 5.8], [1.344, 5.915, 10.582], [10.129, 9.661, 3.133], [3.601, 6.191, 1.682], [9.01, 9.415, 10.821], [10.812, 3.0, 2.258], [5.057, 1.361, 2.504], [6.644, 7.44, 10.518], [7.932, 1.782, 1.517], [3.473, 0.353, 10.665], [0.007, 7.166, 5.342], [2.681, 3.27, 2.856], [8.013, 8.569, 5.187], [1.311, 5.272, 7.934], [8.868, 6.268, 7.09], [4.094, 4.794, 9.605], [4.823, 4.472, 3.471], [5.617, 2.299, 8.264], [6.482, 7.365, 2.346], [6.725, 3.85, 6.474], [4.966, 10.391, 7.946], [6.385, 10.541, 4.722], [9.542, 7.251, 1.439], [1.841, 4.513, 5.077], [8.672, 4.29, 1.331], [8.493, 6.035, 3.728], [2.661, 3.037, 0.326], [0.83, 8.941, 10.862], [3.371, 7.736, 10.109], [7.156, 3.57, 3.744], [6.065, 6.456, 4.768], [2.029, 10.513, 7.973], [2.6, 9.941, 5.102], [10.466, 0.32, 8.985], [2.931, 7.36, 7.134], [0.834, 5.665, 2.592], [9.405, 6.243, 9.826], [8.129, 8.76, 8.012], [7.912, 0.561, 7.345], [9.372, 1.328, 4.196], [8.353, 2.09, 9.717], [7.077, 4.598, 9.307], [7.328, 9.835, 2.247], [0.439, 0.825, 0.542], [0.069, 3.736, 10.015], [10.246, 10.013, 5.908], [9.354, 3.415, 7.236], [3.194, 6.748, 4.62]], "Sn": [[2.118, 4.146, 9.574], [6.395, 0.527, 1.333], [2.91, 5.241, 3.331], [4.864, 0.881, 9.411], [4.575, 6.545, 6.177], [9.666, 8.176, 6.621], [7.373, 3.402, 0.029], [6.132, 8.487, 4.095], [1.571, 2.022, 1.691], [5.408, 4.286, 8.102], [7.812, 8.211, 1.058], [6.655, 5.426, 2.984], [8.881, 2.859, 2.939]], "Zn": [[7.675, 2.444, 7.711], [10.06, 2.336, 5.832], [1.538, 6.222, 6.121], [10.601, 9.921, 1.291], [0.355, 0.211, 7.243], [0.463, 4.159, 3.797], [5.509, 3.224, 4.991], [1.918, 7.139, 8.829], [10.245, 8.073, 9.869], [2.895, 8.475, 3.78], [10.298, 1.958, 10.004]]}}, "run_times": ["r²SCAN response to a field in our DFT code, 4 runs (96 to 101 atoms): 27 to 29 s each on one H100."]}